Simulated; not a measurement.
{"formula": "NbFeNi4", "space_group": "F-43m", "property": "magnetic ground state among collinear orders", "method": {"name": "r²SCAN", "program": "dft", "known_error": "On metals of V to Ni other than oxides and halides in our tests, it told rightly whether a magnet has a net moment or is an antiferromagnet in 82 of 96, made strong magnets' net moments 14% too large on average, and gave moments to 13 of 22 that have no magnetic order. Its competing phases and elements may have used any of our builds. Put on one zero, their energies agreed within 0.13 meV per atom in nine of ten, but about one magnetic run in fifty ended in another state."}, "notes": ["The moments are spins alone, and a site's is that within a sphere whose radius is about 0.4 of its atom's shortest bond.", "Moments that are too large can reverse the polarisation's sign, as they do in iron.", "r²SCAN puts the magnetic metals Cr, Fe and Co too low in energy beside many of their compounds, so one that has been made can seem unstable, most of all where that element is among its competing phases.", "In our tests r²SCAN made most magnetic metals' net moments too large, a few by over half. A weak moment can be several times too large, and even a large one may not be real."], "caution": "Some of these results are doubtful; see the notes after them.", "values": {"magnetic_order": "ferromagnetic", "kind_of_order_is_decided_in_this_method": true, "net_moment_μB_per_formula_unit": 3.47, "magnetisation_T": 0.57, "site_moments_μB": {"Nb": -0.43, "Fe": 3.04, "Ni": 0.36}, "spin_polarisation_at_fermi_level_percent": -64, "list_of_orders": [{"order": "parallel spins", "energy_meV_per_magnetic_atom": 0}, {"order": "spins opposed in 1/4 of the Fe–Fe pairs at 4.66 Å and half at 6.59 Å", "energy_meV_per_magnetic_atom": 79}, {"order": "spins opposed in half of the Fe–Fe pairs at 4.66 Å and all at 6.59 Å", "energy_meV_per_magnetic_atom": 100}, {"order": "spins opposed in 2/3 of the Fe–Fe pairs at 4.66 Å and 1/3 at 6.59 Å", "energy_meV_per_magnetic_atom": 170}]}, "structure": {"cell": {"a": 6.592}, "sites": [["Nb", "4a", 0, 0, 0], ["Fe", "4c", 0.25, 0.25, 0.25], ["Ni", "16e", 0.6245, 0.6245, 0.6245]], "relaxed_in": "r²SCAN", "starting_structure": "a calculated one from the Alexandria database"}, "ground_state": {"method": "r²SCAN", "program": "dft", "energy_above_hull_meV_per_atom": 97}, "notes_on_the_results": {"notes": ["By their coarse meshes of k-points, the list's energies can be several meV off.", "The polarisation is averaged over about 0.1 eV, and is negative since it favours the minority spin.", "The opposed moments on Nb are too small to count in the order's name, and over 0.5 μB they would make it ferrimagnetic.", "This is the lowest state found from seven collinear starts. The list's distances and energies, per Fe, are from rougher runs with fewer k-points, on the structure relaxed from parallel spins. With the two compared states relaxed and with the full k-points, the best other state of short period (spins opposed in half of the pairs at 4.66 Å and all at 6.59 Å) lies 84 meV per Fe higher. An order that turns over less often, as with two layers up and two down, or unevenly, as with one spin in four, lies closer to parallel spins, at +63 meV per Fe with the full k-points, but isn't counted as the best other state. The list leaves out further states, from +172 up."]}}